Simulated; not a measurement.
{"formula": "La2Y2S3", "space_group": "C2/m", "property": "band gap", "method": {"name": "HSE06, without phonons or spin–orbit coupling", "program": "dft", "known_error": "In our tests HSE06 closed several narrow gaps, of up to 0.3 eV, and an optical one of 0.75 eV. A zero can also be false where the real crystal has a lower symmetry."}, "notes": ["The calculation keeps the crystal's symmetry, so it could miss a gap that needs orbitals or charges to order, or atoms to pair."], "structure": {"cell": {"a": 13.457, "b": 4.019, "c": 6.879, "beta": 103.26}, "sites": [["La", "4i", 0.3779, 0, 0.1439], ["Y", "4i", 0.1311, 0, 0.366], ["S", "2a", 0, 0, 0], ["S", "4i", 0.2543, 0, 0.7397]], "relaxed_in": "r²SCAN+rVV10", "starting_structure": "a calculated one from the Alexandria database"}, "values": {"band_gap_eV": 0.0}, "ground_state": {"method": "r²SCAN+rVV10", "program": "dft", "energy_above_hull_meV_per_atom": 47, "band_gap_eV": 0.0, "magnetic_order": "none"}, "run_times": {"this_property": ["HSE06 single point with band energies (7 atoms, 80 k-points, bands at 12 k-points): 22 s on 16 vCPUs (AMD EPYC)."]}}